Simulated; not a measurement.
{"formula": "AgBi2Se3Cl", "space_group": "P2_1/m", "property": "point defect", "of": {"defect": "interstitial H"}, "method": {"name": "HSE06 supercell at one k-point, with the atoms held where r²SCAN+rVV10 left them after a search in PBEsol, and corrected for its size", "program": "VASP 6.6.1, with our DFT code for the band gap and the permittivities, and pydefect 0.10.1 for the correction", "known_error": "Hydrogen's levels were 0.09 eV from measured ones on average in eight semiconductors."}, "notes": ["Charges from +1 to −1 were calculated, in a supercell of 56 atoms whose images lie 11.5 Å apart. There, at one mean-value k-point, away from Γ, VASP relaxed eleven defect structures with PBEsol, and then, with r²SCAN+rVV10, the best at each charge that the defect held. A relaxation stops, often at its first step in the second functional, once it is predicted to gain under 4 meV more in the first or 8 meV in the second, and that gain is counted. One that runs out of steps may have up to 50 meV left. The size correction (after Kumagai and Oba) uses a static permittivity of 21 to 115 by axis.", "Only its likeliest places were calculated, so a lower one may have been missed. Only the nearest neighbours are listed, so longer bonds may be left out.", "The remaining notes are on the crystal's structure and ground state.", "r²SCAN+rVV10 puts Cu's and Ag's filled d levels too high, so such a compound's gap is typically 0.6 to 1.1 eV too narrow, and can close.", "With spin–orbit coupling a gap in r²SCAN+rVV10 is usually too narrow, so it needn't be nearer the real one than the gap without."], "values": {"host_band_gap_eV": 1.1, "stable_charges": [1, -1], "transition_levels": [{"charges": "+1/-1", "above_valence_band_eV": 0.89, "below_conduction_band_eV": 0.22}]}, "structure": {"cell": {"a": 8.025, "b": 4.105, "c": 11.145, "beta": 104.13}, "sites": [["Ag", "2e", 0.0488, 0.25, 0.4136], ["Bi", "2e", 0.1912, 0.25, 0.9329], ["Bi", "2e", 0.5334, 0.25, 0.3425], ["Se", "2e", 0.0458, 0.25, 0.151], ["Se", "2e", 0.2024, 0.25, 0.6649], ["Se", "2e", 0.69, 0.25, 0.5884], ["Cl", "2e", 0.5948, 0.25, 0.9021]], "relaxed_in": "r²SCAN+rVV10", "starting_structure": "a measured one from the Crystallography Open Database"}, "ground_state": {"method": "r²SCAN+rVV10", "program": "our DFT code", "energy_above_hull_meV_per_atom": 0, "magnetic_order": "none"}, "notes_on_the_results": {"notes": ["VASP then ran HSE06 on two of the defect's structures and on the perfect cell, with the atoms held. Those are the states that were stable in r²SCAN or might become so, and the hybrid hasn't tested any other charge. The valence-band top is the perfect cell's highest level, moved by r²SCAN's step from its k-point to the true top, and the gap of 1.1 eV is HSE06's by our DFT code. These values leave out spin–orbit coupling, which narrows the ground state's gap by 0.23 eV.", "As the Fermi level rises through the gap, the defect's charge goes from +1 to −1. (+1/−1) lies 0.89 eV above the valence-band top and 0.22 eV below the conduction-band bottom. It takes more than one electron at once (negative U), and there the charge 0 lies 0.22 eV higher by a hydrogen-like estimate.", "Counting from the valence-band top, the study from r²SCAN+rVV10's energies, in the same gap, has (+1/−1) at 0.79 eV.", "At a charge of +1, it has 1 Se at 1.52 Å. At a charge of −1, it has 2 Bi at 1.98 to 2.38 Å."]}, "run_times": {"this_property": ["Our DFT code, r²SCAN single point (14 atoms, 30 k-points): 15 s on 4 vCPUs (AMD EPYC).", "Our DFT code, r²SCAN single point (14 atoms, 120 k-points): 10 s on 16 vCPUs (AMD EPYC).", "Our DFT code, r²SCAN single point with band energies, 2 runs (14 atoms, 70 k-points): 16 s (bands at 79 k-points) and 20 s (bands at 134 k-points) on 16 vCPUs (AMD EPYC).", "Our DFT code, r²SCAN single point with band energies, 3 runs (14 atoms, 70 k-points): from 20 s (bands at 5 k-points) to 22 s (bands at 10 k-points) on 4 vCPUs (AMD EPYC), summing to 63 s.", "Our DFT code, HSE06 single point with band energies (14 atoms, 48 k-points, bands at 6 k-points): 5.1 min on 16 vCPUs (AMD EPYC).", "Our DFT code, HSE06 single point (14 atoms, 48 k-points): 3.6 min on 16 vCPUs (AMD EPYC).", "Our DFT code, r²SCAN single point with band energies (14 atoms, 70 k-points, bands at 4 k-points): 19 s on 4 vCPUs (AMD EPYC).", "Our DFT code, r²SCAN DFPT Γ-point phonons, permittivity and Born charges with their ground state (14 atoms, 70 k-points, 270-point k-mesh for the density and further k-points of its own for the field's response): 5.3 min on 16 vCPUs (AMD EPYC).", "Our DFT code, r²SCAN DFPT Γ-point phonons with their ground state (14 atoms, 240 k-points): 2.6 min on 16 vCPUs (AMD EPYC).", "pydefect, finite-size charge corrections, 13 runs: 2 to 4 s each on 4 vCPUs, summing to 36 s.", "Its runs, timed or not, include those on the perfect crystal, and the semilocal search for the defect's structures."]}}